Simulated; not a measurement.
{"formula": "Rb3AsSe16", "space_group": "Fd-3", "property": "spin–orbit splittings at the band edges", "method": {"name": "r²SCAN with spin–orbit coupling", "program": "dft", "known_error": "In our tests on 11 semiconductors with no atom heavier than tellurium, r²SCAN's split-off energies were typically 5% under the measured ones (in Carrier and Wei, arXiv:cond-mat/0403409), while its gaps are usually too narrow, and its spin splittings have had only one test against measurement (Sakano et al., arXiv:1205.3005)."}, "notes": ["The bands, and so the gap, were made self-consistent with spin–orbit coupling, with no atom moved.", "The crystal has an inversion, which with time reversal keeps every level twofold, so no band's spins are split.", "Coordinates of k are in the reciprocal axes of the conventional cell.", "The remaining notes are on the crystal's structure and ground state.", "The gap in r²SCAN+rVV10 is typically 20 to 30% too narrow, by our tests."], "values": {"r²SCAN_gap_without_the_coupling_eV": 1.27, "r²SCAN_gap_with_the_coupling_eV": 1.25, "valence_top_at": "near k = (0.5, 0, 0)", "conduction_bottom_at": "near k = (0.83, 0, 0)", "valence_spin_splitting_meV": 0, "valence_spin_splitting_coefficient_α_eV_Å": 0, "conduction_spin_splitting_meV": 0, "conduction_spin_splitting_coefficient_α_eV_Å": 0}, "structure": {"origin_choice": 2, "cell": {"a": 16.659}, "sites": [["Rb", "8a", 0.125, 0.125, 0.125], ["Rb", "16d", 0.5, 0.5, 0.5], ["As", "8b", 0.625, 0.625, 0.625], ["Se", "32e", 0.2944, 0.2944, 0.2944], ["Se", "96g", 0.0119, 0.1122, 0.9291]], "relaxed_in": "r²SCAN+rVV10", "starting_structure": "a calculated one from the Materials Project"}, "ground_state": {"method": "r²SCAN+rVV10", "program": "dft", "energy_above_hull_meV_per_atom": 0, "magnetic_order": "none"}, "notes_on_the_results": {"notes": ["Without the coupling, neither edge is a threefold level that lies clear of the other bands, so no split-off energy is given."]}, "run_times": {"this_property": ["r²SCAN single point (40 atoms, 2×2×2 k-mesh): 16 s on 4 vCPUs (Intel Xeon).", "r²SCAN single point (40 atoms, 4×4×4 k-mesh): 19 s on 16 vCPUs (Intel Xeon).", "r²SCAN single point with band energies, 3 runs (40 atoms, 2×2×2 k-mesh): from 11 s (bands at 8 k-points) to 21 s (bands at 12 k-points) on 16 vCPUs (Intel Xeon), summing to 47 s.", "r²SCAN+SOC single point with band energies (40 atoms, 2×2×2 k-mesh, with a search for the band edges over many further k-points): 36 s on 16 vCPUs (AMD EPYC).", "Together these used 28 vCPU-minutes."]}}